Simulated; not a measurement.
{"formula": "SbSeI", "space_group": "Pnma", "property": "relaxed structure and formation energy", "method": {"name": "r²SCAN+rVV10", "program": "our DFT code", "known_error": "On crystals of molecules or chains in our tests, it missed measured formation enthalpies by 0.07 eV per atom and volumes by 3% on average. Its competing phases and elements may have used any of our builds. Put on one zero, their energies agreed within 0.13 meV per atom in nine of ten, but about one magnetic run in fifty ended in another state."}, "notes": ["A learned potential took the relaxation's first steps, and DFT finished it. No distortion of lower symmetry was looked for, except any that an order of spins or orbitals brings, so the crystal may be unstable against one.", "The values with spin–orbit coupling rest on a further run, with no atom moved. All the others leave it out. In our tests on six compounds, our DFT code and VASP differed by 0.01 eV per atom on average in the coupling's effect on the formation energy.", "The hull is built from a list of measured and predicted phases of these elements, in the same method. Most of those were relaxed by a learned potential and then loosely by DFT, which in a few left the potential's cell as it was.", "The formation energy is relative to rhombohedral Sb, trigonal Se and solid I₂.", "The gap in r²SCAN+rVV10 is typically 20 to 30% too narrow, by our tests.", "With spin–orbit coupling a gap in r²SCAN+rVV10 is usually too narrow, so it needn't be nearer the real one than the gap without."], "structure": {"cell": {"a": 8.833, "b": 4.14, "c": 10.506}, "sites": [["Sb", "4c", 0.1151, 0.25, 0.1293], ["Se", "4c", 0.3355, 0.25, 0.4539], ["I", "4c", 0.0158, 0.25, 0.6744]], "relaxed_in": "r²SCAN+rVV10", "before_relaxation": {"source": "a measured one from the Crystallography Open Database", "space_group": "Pnma", "cell": {"a": 8.698, "b": 4.127, "c": 10.412}, "sites": [["Sb", "4c", 0.1183, 0.25, 0.1285], ["Se", "4c", 0.3346, 0.25, 0.4518], ["I", "4c", 0.0156, 0.25, 0.6735]]}}, "values": {"formation_energy_eV_per_atom": -0.366, "energy_above_hull_meV_per_atom": 0, "cohesive_energy_eV_per_atom": 2.68, "band_gap_eV": 1.63, "gap_is_direct": false, "least_direct_gap_eV": 1.67, "density_g_per_cm3": 5.66, "volume_Å3_per_atom": 32.02, "magnetic_order": "none", "formation_energy_with_spin_orbit_eV_per_atom": -0.353, "band_gap_with_spin_orbit_eV": 1.47, "least_direct_gap_with_spin_orbit_eV": 1.51, "dimensions_of_bonding": 1, "is_polar": false, "nearest_neighbours_Å": {"Sb–Se": 2.62, "Sb–I": 3.14}, "neighbours": {"Sb": "3 Se (1 at 2.62 and 2 at 2.81 Å) and 2 I at 3.14 Å", "Se": "3 Sb (1 at 2.62 and 2 at 2.81 Å)", "I": "2 Sb at 3.14 Å (82° apart)"}, "shortest_distances_of_other_pairs_Å": {"Sb–Sb": 3.97}, "lowest_mixture_of_other_formulas": [{"formula": "Sb2Se3", "space_group": "Pnma", "share_of_atoms": 0.556, "formation_energy_eV_per_atom": -0.289, "structure_is_from": "the Materials Project"}, {"formula": "SbI3", "space_group": "R-3", "share_of_atoms": 0.444, "formation_energy_eV_per_atom": -0.367, "structure_is_from": "the Materials Project"}], "energy_above_that_mixture_meV_per_atom": -42}, "measured": ["Measured at an unlisted temperature: a = 8.698 Å, b = 4.127 Å and c = 10.412 Å (Ibanez et al., Journal of Solid State Chemistry, 1983; COD 1008204). The relaxed volume is 2.8% larger. In the measured cell, the relaxed fractional coordinates put every atom within 0.03 Å of its measured place.", "The measured band gap is 1.66 eV, an indirect gap, at an unstated temperature, taken here to be of the form with space group Pnma (quoted by Butler et al., arXiv:1412.6929, 2014).", "The measured optical gap is 1.7 eV, from a Tauc plot for direct transitions, at an unstated temperature, by diffuse reflectance, on a powder, taken here to be of the form with space group Pnma (Dolcet Sadurni, thesis, 2026).", "The measured melting point is 725 K, by thermal analysis (quoted by Aliev, Kondensirovannye Sredy i Mezhfaznye Granitsy, 2019).", "The measured highest Raman-active phonon that isn't an LO mode is 206 cm⁻¹, by Raman scattering, on a film (Caño et al., Small, 2025).", "A measured gap includes the effects of vibrations and of spin–orbit coupling, which usually narrow it, and an optical one is lower again by the exciton's binding. Where the gap is indirect, a value that isn't said to be direct or indirect may be the lowest direct gap.", "Measured: band gap 1.71 eV.", "Measured: density 5.88 g/cm³ (298 K, X-ray).", "Measured: density 5.8 g/cm³ (single crystal).", "Measured: formation enthalpy -77.31 kJ/mol (powder, 298 K, electromotive force).", "Measured: formation enthalpy -22.3 kcal/mol (vapour pressure measurement).", "Measured: optical gap 1.66 eV (single crystal, 300 K, optical transmission).", "Measured: optical gap 1.63 eV (optical absorption).", "Measured: volume 31.15 Å³/atom (diffraction)."], "notes_on_the_results": {"notes": ["Through its 3 Se and 2 I, Sb shares edges with 4 Sb.", "The strongest bonds, judged by their lengths, form chains, and the shortest contact between those is Se–I at 3.65 Å.", "Another structure of this formula, one built by analogy in space group C2/m, lies 6 meV per atom above the crystal.", "No moments survive from a start with parallel spins.", "The band gap is indirect, from a point near k = (0, 0, 0.43) to a point near k = (0.37, 0, 0.43). At their nearest, the two edges' k-points lie 0.26 Å⁻¹ apart. The least direct gap lies at a point near k = (0.27, 0, 0.36). Here k is in the reciprocal axes of the conventional cell."]}, "run_times": {"relaxation_and_ground_state": ["Our DFT code, r²SCAN+rVV10 single point, 2 runs (12 atoms): 5 s (16 k-points) and 12 s (36 k-points, spin-polarised) on 4 vCPUs (AMD EPYC).", "Our DFT code, r²SCAN+rVV10 relaxation, 2 runs (12 atoms): 10 s (108 k-points, 6 steps) and 31 s (36 k-points, 8 steps) on 16 vCPUs (AMD EPYC).", "Our DFT code, r²SCAN+rVV10 single point with band energies, 3 runs (12 atoms, 36 k-points): from 9 s (bands at 49 k-points) to 18 s (bands at 68 k-points) on 16 vCPUs, summing to 37 s.", "Our DFT code, r²SCAN+rVV10 single point with band energies (12 atoms, 36 k-points, bands at 22 k-points): 9 s on 4 vCPUs (AMD EPYC).", "Our DFT code, r²SCAN+rVV10+SOC single point with band energies, 2 runs (12 atoms, 16 k-points): 16 s (with a search for the band edges over many further k-points) and 17 s (bands at 16 k-points) on 16 vCPUs.", "Together these used 31 vCPU-minutes."]}}